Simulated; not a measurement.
{"material": "amorphous Si₉₀B₁₀ oxynitride with 57% N", "nominal_atomic_percent": {"B": 3.97, "N": 34.36, "O": 25.92, "Si": 35.75}, "how_its_cells_were_made": "The learned potential PET-MAD-S 1.6 cooled 6 melts of about 99 atoms (starting temperature 4000 to 4300 K) at 110 to 120 K/ps, with its pressure corrected to DFT's, to 45% of their starting temperature, and then to 300 K in a few ps. VASP, in r²SCAN+rVV10 without spin, then relaxed each glass's atoms and volume at 0 K. Springs kept the hot anions from pairing. So fast a quench leaves more disorder than a real glass has, and the composition may really crystallise or unmix.", "cell": "Number 1 of 6. One cell's values scatter about the glass's.", "atoms_in_the_cell": {"B": 4, "N": 34, "O": 25, "Si": 35}, "structure": {"method": "A learned potential's quench, last relaxed in r²SCAN+rVV10 by our DFT code.", "cubic_cell_side_angstrom": 10.451, "positions_angstrom": {"B": [[7.71, 1.13, 5.34], [3.48, 7.69, 8.67], [8.24, 6.84, 6.67], [0.25, 6.63, 6.29]], "N": [[5.18, 6.91, 4.25], [9.39, 6.99, 5.8], [1.66, 7.91, 1.02], [9.03, 3.87, 6.24], [10.0, 1.57, 2.2], [9.66, 3.94, 9.06], [5.4, 5.19, 8.13], [6.83, 7.75, 9.49], [9.4, 6.73, 10.43], [4.01, 0.11, 3.99], [0.89, 2.69, 7.31], [2.68, 2.4, 5.29], [5.65, 9.58, 7.95], [6.59, 4.95, 4.97], [0.49, 7.73, 3.64], [8.82, 9.29, 3.58], [8.9, 4.24, 1.28], [4.94, 2.52, 9.64], [4.79, 1.83, 1.78], [0.96, 5.37, 0.17], [4.0, 4.14, 3.58], [2.91, 8.18, 3.73], [3.03, 8.72, 7.75], [1.63, 2.42, 10.18], [3.42, 4.09, 0.85], [7.08, 7.62, 6.16], [0.94, 3.58, 2.18], [1.24, 7.67, 6.16], [4.03, 8.32, 9.89], [6.9, 4.81, 9.98], [3.36, 0.8, 6.88], [3.63, 5.02, 5.85], [3.18, 3.61, 8.14], [8.05, 5.92, 7.78]], "O": [[8.74, 3.6, 3.71], [0.97, 7.6, 8.9], [6.98, 2.29, 5.3], [3.63, 9.84, 1.41], [1.55, 10.05, 10.08], [7.19, 3.17, 7.97], [7.17, 2.32, 0.48], [3.23, 6.39, 8.4], [8.95, 1.15, 4.73], [1.62, 10.14, 5.11], [4.87, 9.09, 5.76], [0.4, 9.79, 7.76], [9.97, 1.24, 9.29], [0.54, 5.49, 6.99], [7.54, 0.53, 2.47], [5.91, 10.38, 0.03], [7.23, 10.43, 5.91], [6.09, 4.18, 1.99], [8.03, 6.88, 3.63], [2.21, 5.83, 2.57], [5.91, 9.03, 3.2], [1.1, 4.3, 4.89], [9.3, 9.28, 9.9], [7.63, 8.5, 1.31], [2.23, 1.24, 2.32]], "Si": [[7.36, 9.35, 2.63], [2.58, 2.36, 7.03], [9.71, 3.32, 2.47], [0.07, 10.18, 9.31], [7.28, 3.92, 0.91], [4.86, 5.25, 4.64], [1.37, 8.5, 7.6], [4.13, 9.83, 7.22], [3.74, 0.65, 2.43], [8.48, 4.22, 7.82], [9.03, 0.55, 3.22], [0.33, 2.62, 8.96], [7.8, 3.7, 5.04], [3.81, 5.11, 7.55], [2.93, 0.73, 5.12], [1.12, 2.02, 1.49], [4.57, 3.56, 2.07], [3.26, 3.13, 9.84], [8.32, 8.05, 10.38], [5.62, 9.02, 9.58], [2.72, 3.98, 4.75], [6.8, 6.65, 4.69], [6.44, 9.15, 6.48], [0.67, 7.02, 10.37], [1.84, 7.39, 2.65], [4.55, 8.64, 4.07], [1.92, 4.74, 1.41], [6.7, 6.12, 8.87], [9.32, 7.77, 4.16], [2.71, 9.08, 0.33], [5.98, 3.73, 8.9], [0.28, 4.01, 6.3], [9.71, 5.01, 10.43], [1.57, 8.54, 4.74], [5.75, 1.53, 0.38]]}}, "density": {"method": "The volume that VASP's r²SCAN+rVV10 gave after the learned potential's quench.", "known_error": "It was 4% from the measured density (root mean square) in 45 oxide glasses and dense films.", "g_per_cm3": 2.77}, "thermal_conductivity": {"method": "Calculated by the harmonic theory of Allen and Feldman, in r²SCAN+rVV10 without spin, by our plane-wave PAW DFT code. That relaxed the cell's atoms again at its volume, to 0.003 eV/Å, and found its force constants by perturbation theory, at 500 eV and Γ. They were interpolated to 4×4×4 wavevectors, with the long-ranged forces of the Born charges. A mode's diffusivity sums its couplings to the others by the heat flux, and we gave that sum's delta function a Gaussian's standard deviation of 1.9 meV, which is four spacings of the lower half of the modes. The modes have Bose–Einstein statistics, and the structure is frozen at every temperature. Anharmonicity, the long free paths of sound waves, any electrons' heat and a film's interfaces are left out.", "known_error": "It usually reads low, and it failed its check on films. For about 55 bulk oxide glasses at room temperature, it gave a median 0.8 of the measured value, and 0.65 to 1.1 for eight in ten. About a quarter of those were measured as diffusivities, which we multiplied by our own heat capacities. For 19 oxide and nitride films the median was 0.8 too, but that range was 0.5 to 1.6, and it predicted the changes between one laboratory's films no better than assuming none. In–Zn and In–Ga–Zn oxides read 0.45 to 0.75, and no oxide of Hf or Zr could be checked. Other temperatures are nearly unchecked, and the cold values can be much lower still, as Si₃N₄'s was at 100 K.", "cautions": ["Some of these results are doubtful; see the notes after them."], "at_300_k_w_per_m_k": 1.24, "along_x_y_and_z_at_300_k_w_per_m_k": [1.3, 1.3, 1.12], "by_temperature_w_per_m_k": {"100 K": 0.466, "150 K": 0.742, "200 K": 0.954, "250 K": 1.12, "300 K": 1.24, "400 K": 1.41, "500 K": 1.51, "600 K": 1.58}, "notes_on_the_results": {"cautions": ["In this cell, halving or doubling the Gaussian changes the value at 100 K by 14%."]}}, "dielectric_response": {"method": "Perturbation theory in r²SCAN+rVV10 by our DFT code, on a shifted 2×2×2 mesh, with the ions' part from the harmonic modes at Γ. One soft mode can dominate that part in a cell.", "known_error": "These weren't themselves checked against measurements. In 356 oxide cells both constants were a median 2% above those of a method in VASP, whose static constant erred by about 25% against measured oxides. That one was 1.6 to 1.8 times too high for five of nine films with much La or Zr, and only 0.4 to 0.6 of the four highest measured constants, those of Nb₂O₅, SrTa₂O₆, LaLuO₃ and a bismuth borate.", "electronic_dielectric_constant": 3.25, "static_dielectric_constant": 6.29, "mean_born_charges_e": {"B": 2.2, "N": -2.24, "O": -1.88, "Si": 3.27}}, "run_times": ["r²SCAN+rVV10 relaxation, perturbation theory with a field and Allen–Feldman sums in our DFT code (98 atoms): 304 s on 16 vCPUs (AMD EPYC)."]}